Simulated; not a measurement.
{"material": "amorphous SiO₂/largely crystalline HfO₂ with an oxide layer of 75% Mg and 25% Pr", "family": "dipole layers between amorphous silica and largely crystalline hafnia", "design": {"dopant": "Mg", "codopant": "Pr", "share": 25}, "added_cations_1e14_per_cm2": {"Mg": 5.44, "Pr": 1.81}, "method": "Learned potentials made this structure. NEP89 quenched the two films, and PET-MAD relaxed them, and then, with every mass set to 25 u, melted the middle of the stack at 5000 K, held it at 3200 K for 4.5 ps, cooled it to 1400 K in 9 ps and then to 100 K, and relaxed it. r²SCAN in our DFT code at 500 eV (PAW, Γ point, dipole correction) then relaxed it for up to 12 steps, towards 0.12 eV/Å. Atoms tagged 0 stayed where the potentials put them, and those tagged 2 moved as one body. The undoped stacks' and crystalline oxides' values were calculated beforehand in our DFT code, with the same PAW files. A threshold shift is the vacuum step of a blank, which is the same stack with a layer of HfO₂, less this stack's. The learned potential is poor for open 4f shells, so it melted La in place of Pr, and only the DFT relaxation tells the two apart. There Pr is trivalent, with its 4f electrons held in the core, so their levels are left out of the gap.", "check_against_measurements": "This method missed its check: for six elements, differences between mean shifts were 0.32 V off, where 0.25 was allowed and predicting no change gives 0.44. That supports a large change's direction, and not its size. The other quantities are unchecked. No measured shift was compared for Pr.", "limits": "There is no silicon channel, gate metal or fixed charge, and the layer was put at the interface by hand. The potentials have no explicit long-range electrostatics. PET-MAD's energies favour large dipoles more than r²SCAN's do, so it probably exaggerates differences between layers. The slab's free faces can set its gap. The melt's height is fixed by an assumed volume for each oxide, which the added thickness mostly repeats.", "note": "This is one small glass. Its step scatters from glass to glass by 0.6 to 1.2 V, depending on the layer, so only the mean of many is a prediction. A state's shares are as our DFT code divides it among the atoms, and another division would give other shares.", "caution": "Some of these results are doubtful; see the notes after them.", "zero_of_the_shifts": "The blank only adds HfO₂ to HfO₂, which should shift nothing, yet its vacuum step lies 0.26 ± 0.05 V from that of the stack with no layer, for an unknown cause. So the zero of these shifts is unsure by about that much, and those from the blank were mostly more negative than the measured ones.", "threshold_shift_of_all_cells_V": {"mean": -0.412, "standard_error": 0.072, "cells": 128, "mean_from_the_stack_with_no_layer": -0.147}, "r2SCAN": {"vacuum_step_hafnia_less_silica_eV": -0.998, "slab_gap_eV": 3.969, "highest_filled_state_shares": {"O": 0.92, "Si": 0.0, "Hf": 0.01, "Pr": 0.06, "Mg": 0.0}, "lowest_empty_state_shares": {"O": 0.39, "Si": 0.0, "Hf": 0.61, "Pr": 0.0, "Mg": 0.0}, "threshold_shift_V": 0.224, "largest_force_left_eV_per_angstrom": 0.115, "dopants": {"Mg": {"effective_coordination_number": 4.26, "oxygen_bond_angstrom": 2.012, "share_of_its_oxygens_on_Si": 0.48, "share_of_its_oxygens_on_Hf": 0.81}, "Pr": {"effective_coordination_number": 4.3, "oxygen_bond_angstrom": 2.347, "share_of_its_oxygens_on_Si": 0.12, "share_of_its_oxygens_on_Hf": 0.75}}, "Si_O_Si_bridges": 43, "oxygens_on_one_Si": 10, "O_O_bonds": 0}, "structure_from_the_learned_potentials": {"cell_angstrom": [10.5, 10.5, 28.0], "elements": "O O O O O O Si O O O O Si O Si O O O O O O Si Si O O O Si O O Si Si O O Si O O O Si Si O O O Si O Si O Si O O O O O Si Si Si O O Si Si O Si O Si O Si O O O Si O O O Si O O O Hf O O O Hf Hf Hf O O O Hf Hf O O O O O O O O O O O Hf O O Hf O Hf O Hf O O Hf Hf O O Hf O O Hf Hf Hf O O O O O Hf Hf Hf O O O O O O Hf O O O Hf Hf O O Hf Hf O O O Pr Mg O O O Mg O O Pr Mg O O Mg O Mg Mg", "tags": "10001101011011010100010001101011110100110100101110011000110110110010001012112222121121221212222111111221211221212112211222212111121221121112221211111111111111111", "positions_angstrom": [[0.609, 5.042, 12.827], [0.661, 9.747, 8.045], [6.392, 0.08, 5.78], [7.056, 6.276, 7.67], [9.661, 0.493, 11.473], [6.763, 4.422, 9.739], [3.548, 4.322, 8.292], [1.698, 1.07, 12.48], [1.014, 5.761, 5.422], [1.742, 9.381, 10.52], [7.192, 4.929, 15.306], [2.032, 4.522, 5.721], [3.014, 7.209, 11.112], [6.187, 9.388, 9.749], [0.21, 8.219, 5.927], [8.593, 1.731, 9.252], [8.786, 9.761, 6.77], [3.802, 5.65, 9.223], [6.623, 9.384, 8.195], [3.448, 2.837, 8.94], [7.683, 5.137, 8.601], [5.619, 1.387, 11.449], [4.848, 4.446, 7.323], [6.923, 8.059, 5.845], [3.56, 4.6, 5.07], [10.345, 6.157, 9.434], [5.194, 5.731, 11.387], [0.083, 6.417, 7.834], [1.555, 10.335, 9.262], [8.781, 2.547, 7.795], [5.341, 7.989, 10.029], [2.517, 3.774, 11.487], [1.586, 7.968, 11.284], [7.25, 1.49, 11.543], [0.452, 0.403, 5.667], [4.787, 1.185, 12.822], [10.4, 6.648, 6.224], [6.131, 1.59, 6.348], [0.635, 4.872, 10.012], [8.061, 7.657, 14.005], [1.228, 3.154, 5.272], [1.008, 4.196, 11.453], [7.602, 1.926, 6.907], [0.953, 1.858, 6.233], [0.336, 7.322, 10.456], [5.069, 4.354, 5.716], [8.75, 5.938, 9.562], [5.342, 0.183, 10.351], [5.195, 2.943, 11.087], [2.431, 1.623, 6.843], [10.278, 2.245, 7.287], [0.552, 1.426, 11.399], [8.317, 0.768, 10.552], [3.51, 1.493, 8.035], [5.62, 2.829, 5.396], [5.017, 1.381, 7.501], [6.663, 3.835, 14.207], [6.035, 4.346, 11.214], [8.871, 6.285, 5.737], [4.342, 6.675, 10.373], [0.955, 1.22, 9.837], [7.275, 6.494, 6.079], [6.832, 4.308, 12.645], [1.074, 4.648, 14.338], [2.263, 4.556, 7.333], [8.531, 4.134, 7.663], [7.698, 9.734, 10.39], [10.399, 9.663, 6.6], [6.222, 5.468, 5.324], [3.064, 0.186, 8.844], [1.355, 8.313, 12.84], [7.186, 9.444, 6.659], [3.903, 1.066, 15.367], [4.008, 10.237, 22.918], [0.685, 9.807, 14.878], [9.022, 7.807, 18.762], [9.244, 2.59, 20.917], [7.504, 7.797, 22.873], [7.51, 10.24, 22.921], [5.755, 3.838, 22.501], [5.751, 2.461, 18.635], [7.507, 1.18, 21.396], [9.522, 1.593, 17.073], [7.586, 1.571, 19.16], [4.006, 2.544, 22.868], [0.184, 10.38, 16.722], [4.01, 6.424, 21.395], [9.257, 0.06, 21.107], [2.302, 6.005, 17.576], [4.005, 4.987, 22.926], [3.967, 8.953, 18.353], [2.25, 2.584, 20.916], [0.51, 4.984, 22.931], [9.252, 7.838, 20.915], [5.759, 0.061, 21.104], [8.691, 4.048, 17.602], [2.325, 3.615, 14.345], [5.423, 6.546, 17.033], [2.258, 2.261, 18.689], [7.421, 6.522, 19.262], [3.593, 3.376, 17.572], [5.76, 9.089, 22.493], [5.753, 2.588, 20.913], [5.859, 1.073, 14.83], [7.505, 4.989, 22.93], [9.466, 2.619, 18.798], [1.643, 8.794, 17.159], [0.5, 2.542, 22.871], [9.254, 3.839, 22.505], [5.742, 7.928, 18.658], [5.759, 5.308, 21.111], [6.428, 1.645, 16.889], [7.507, 6.427, 21.401], [4.088, 6.598, 19.336], [8.711, 10.101, 15.833], [2.261, 9.086, 22.494], [0.511, 6.421, 21.398], [7.564, 10.396, 17.452], [1.282, 6.033, 15.201], [2.266, 7.833, 20.909], [7.5, 2.546, 22.874], [4.014, 7.795, 22.866], [9.259, 5.312, 21.118], [2.33, 7.622, 18.73], [4.007, 1.175, 21.393], [0.463, 5.29, 17.091], [0.424, 6.921, 19.24], [9.562, 9.605, 18.201], [0.499, 1.349, 19.332], [0.516, 7.792, 22.865], [7.532, 2.454, 14.478], [2.259, 5.306, 21.108], [9.258, 9.091, 22.498], [7.136, 9.324, 19.11], [9.393, 6.473, 17.219], [0.508, 10.233, 22.924], [7.343, 5.635, 17.248], [3.505, 9.962, 16.593], [4.064, 1.426, 19.253], [2.255, 0.058, 21.105], [0.506, 1.174, 21.398], [2.256, 3.838, 22.501], [10.485, 2.915, 11.578], [5.76, 7.837, 20.909], [5.664, 9.832, 16.48], [6.16, 7.923, 14.928], [3.563, 2.975, 15.67], [7.414, 7.895, 17.166], [0.76, 3.729, 18.386], [10.473, 4.025, 15.423], [3.202, 2.575, 12.775], [2.004, 0.919, 17.172], [3.335, 8.894, 14.924], [8.99, 9.497, 13.597], [1.597, 7.916, 14.916], [5.168, 3.293, 14.551], [6.031, 4.332, 18.244], [2.216, 10.046, 13.563], [6.65, 10.03, 13.942], [8.841, 3.011, 15.844], [4.181, 5.246, 17.877]]}, "structure_after_r2SCAN": {"cell_angstrom": [10.5, 10.5, 28.0], "elements": "O O O O O O Si O O O O Si O Si O O O O O O Si Si O O O Si O O Si Si O O Si O O O Si Si O O O Si O Si O Si O O O O O Si Si Si O O Si Si O Si O Si O Si O O O Si O O O Si O O O Hf O O O Hf Hf Hf O O O Hf Hf O O O O O O O O O O O Hf O O Hf O Hf O Hf O O Hf Hf O O Hf O O Hf Hf Hf O O O O O Hf Hf Hf O O O O O O Hf O O O Hf Hf O O Hf Hf O O O Pr Mg O O O Mg O O Pr Mg O O Mg O Mg Mg", "tags": "10001101011011010100010001101011110100110100101110011000110110110010001012112222121121221212222111111221211221212112211222212111121221121112221211111111111111111", "positions_angstrom": [[0.515, 5.058, 12.658], [0.661, 9.747, 8.045], [6.392, 0.08, 5.78], [7.056, 6.276, 7.67], [9.603, 0.454, 11.468], [6.717, 4.386, 9.652], [3.548, 4.322, 8.292], [1.641, 1.076, 12.438], [1.014, 5.761, 5.422], [1.75, 9.338, 10.494], [7.063, 4.705, 15.112], [2.032, 4.522, 5.721], [3.014, 7.19, 11.132], [6.176, 9.349, 9.733], [0.21, 8.219, 5.927], [8.59, 1.699, 9.233], [8.786, 9.761, 6.77], [3.766, 5.672, 9.188], [6.623, 9.384, 8.195], [3.448, 2.837, 8.94], [7.683, 5.137, 8.601], [5.558, 1.362, 11.315], [4.848, 4.446, 7.323], [6.923, 8.059, 5.845], [3.56, 4.6, 5.07], [10.312, 6.116, 9.404], [5.159, 5.68, 11.331], [0.083, 6.417, 7.834], [1.558, 10.319, 9.261], [8.781, 2.547, 7.795], [5.329, 7.96, 10.016], [2.445, 3.733, 11.374], [1.562, 7.919, 11.238], [7.181, 1.476, 11.454], [0.452, 0.403, 5.667], [4.686, 1.114, 12.641], [10.4, 6.648, 6.224], [6.131, 1.59, 6.348], [0.561, 4.784, 9.892], [7.81, 7.433, 13.764], [1.228, 3.154, 5.272], [0.936, 4.151, 11.346], [7.602, 1.926, 6.907], [0.953, 1.858, 6.233], [0.34, 7.265, 10.404], [5.069, 4.354, 5.716], [8.718, 5.941, 9.575], [5.322, 0.159, 10.227], [5.125, 2.91, 10.962], [2.431, 1.623, 6.843], [10.278, 2.245, 7.287], [0.484, 1.402, 11.376], [8.28, 0.741, 10.523], [3.51, 1.493, 8.035], [5.62, 2.829, 5.396], [5.017, 1.381, 7.501], [6.484, 3.676, 13.997], [5.98, 4.295, 11.105], [8.871, 6.285, 5.737], [4.319, 6.663, 10.354], [0.916, 1.183, 9.825], [7.275, 6.494, 6.079], [6.809, 4.198, 12.49], [0.894, 4.624, 14.18], [2.263, 4.556, 7.333], [8.531, 4.134, 7.663], [7.672, 9.687, 10.413], [10.399, 9.663, 6.6], [6.222, 5.468, 5.324], [3.064, 0.186, 8.844], [1.237, 8.248, 12.762], [7.186, 9.444, 6.659], [3.681, 0.951, 15.081], [3.777, 10.048, 22.605], [0.453, 9.74, 14.659], [8.78, 7.694, 18.465], [9.014, 2.401, 20.603], [7.273, 7.608, 22.559], [7.279, 10.05, 22.608], [5.524, 3.649, 22.187], [5.497, 2.334, 18.344], [7.276, 0.99, 21.082], [9.303, 1.513, 16.766], [7.363, 1.409, 18.857], [3.775, 2.355, 22.554], [-0.043, 10.302, 16.482], [3.78, 6.235, 21.082], [9.026, -0.129, 20.794], [2.11, 5.834, 17.32], [3.774, 4.798, 22.613], [3.76, 8.792, 18.09], [2.019, 2.395, 20.602], [0.28, 4.795, 22.617], [9.021, 7.649, 20.602], [5.528, -0.128, 20.79], [8.57, 3.99, 17.374], [2.174, 3.632, 14.217], [5.216, 6.404, 16.729], [2.032, 2.117, 18.42], [7.202, 6.372, 18.968], [3.472, 3.208, 17.371], [5.529, 8.9, 22.18], [5.522, 2.398, 20.599], [5.67, 0.9, 14.583], [7.274, 4.8, 22.617], [9.255, 2.484, 18.506], [1.43, 8.68, 16.906], [0.27, 2.353, 22.558], [9.023, 3.65, 22.192], [5.524, 7.771, 18.391], [5.528, 5.119, 20.798], [6.177, 1.528, 16.631], [7.276, 6.238, 21.087], [3.885, 6.43, 19.035], [8.467, 9.996, 15.583], [2.03, 8.897, 22.18], [0.28, 6.232, 21.085], [7.333, 10.268, 17.204], [1.019, 6.001, 15.054], [2.035, 7.644, 20.595], [7.269, 2.356, 22.56], [3.783, 7.606, 22.553], [9.028, 5.123, 20.805], [2.122, 7.455, 18.432], [3.776, 0.986, 21.08], [0.202, 5.194, 16.908], [0.198, 6.708, 18.898], [9.328, 9.483, 17.923], [0.272, 1.167, 19.012], [0.285, 7.603, 22.552], [7.3, 2.271, 14.262], [2.028, 5.117, 20.795], [9.027, 8.901, 22.185], [6.939, 9.156, 18.859], [9.14, 6.407, 16.911], [0.278, 10.044, 22.611], [7.152, 5.516, 16.981], [3.306, 9.879, 16.388], [3.827, 1.215, 18.944], [2.024, -0.131, 20.791], [0.275, 0.985, 21.084], [2.026, 3.648, 22.188], [10.401, 2.885, 11.524], [5.529, 7.647, 20.595], [5.456, 9.737, 16.207], [5.898, 7.817, 14.71], [3.394, 2.853, 15.466], [7.159, 7.799, 16.892], [0.567, 3.578, 18.14], [10.265, 3.952, 15.189], [3.165, 2.58, 12.685], [1.791, 0.823, 16.878], [3.178, 8.786, 14.756], [8.77, 9.299, 13.396], [1.397, 7.864, 14.792], [4.943, 3.23, 14.257], [5.862, 4.19, 17.96], [2.074, 10.01, 13.464], [6.444, 9.873, 13.659], [8.627, 2.959, 15.574], [3.998, 5.106, 17.576]]}, "notes_on_the_results": {"known_limit": "Where our DFT code holds a lanthanide's 4f shell in the core, it uses pslibrary's PAW files with an added f projector. That projector was set by agreement with VASP, so a repeat in VASP isn't wholly independent. "}, "run_times": ["melt and quench of 2 cells with the learned potential PET-MAD, 64 runs (161 atoms): 2,188 to 4,863 s each on 4 vCPUs (AMD EPYC, Intel Xeon).", "r²SCAN relaxation in our DFT code, 128 runs (161 atoms): 121 to 919 s each on 16 vCPUs (AMD EPYC, Intel Xeon).", "HSE06 single point in our DFT code, 4 runs (161 atoms): 596 to 662 s each on 16 vCPUs (AMD EPYC)."]}